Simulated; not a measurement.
{"formula": "Sc2Rh5AlB2", "space_group": "P4/mbm", "property": "plasma frequency and Fermi velocity", "method": {"name": "r²SCAN", "program": "The DFT code and BoltzTraP2 26.3.1", "known_error": "In our tests on 28 metals, its plasma frequencies missed the measured ones by 13% in the median and were mostly too high, most of all in the magnets Fe and FeSn, at 1.7 and 2.6 times the measured."}, "notes": ["BoltzTraP2 interpolated the bands from 560 irreducible k-points. The sums over the Fermi surface are at 300 K, without spin–orbit coupling. The plasma frequency is Drude's, unscreened. All electrons are taken to have one mean free path λ, which isn't calculated. Correlations that make electrons heavier are left out."], "values": {"plasma_frequency_eV": 2.6, "rms_fermi_velocity_1e5_m_per_s": 3.66, "resistivity_times_mean_free_path_1e-16_ohm_m2": 28.7, "lowest_plasma_frequency_eV": 2.12, "highest_plasma_frequency_eV": 3.36, "resistivity_times_mean_free_path_along_best_axis_1e-16_ohm_m2": 18.0, "resistivity_times_mean_free_path_along_worst_axis_1e-16_ohm_m2": 40.9}, "structure": {"cell": {"a": 9.282, "c": 3.036}, "sites": [["Sc", "4g", 0.1751, 0.6751, 0], ["Rh", "2c", 0, 0.5, 0.5], ["Rh", "8j", 0.0707, 0.2163, 0.5], ["Al", "2a", 0, 0, 0], ["B", "4g", 0.3757, 0.8757, 0]], "relaxed_in": "r²SCAN", "starting_structure": "a calculated one from the Materials Cloud three-dimensional crystals database, as copied in the data set Massive Atomic Diversity"}, "ground_state": {"method": "r²SCAN", "program": "dft", "energy_above_hull_meV_per_atom": 0, "magnetic_order": "none"}, "notes_on_the_results": {"notes": ["The plasma frequency is 2.12 eV in the ab plane and 3.36 along c, with a root mean square of 2.60. On their own k-mesh, these sums have 0.25 states per eV and atom at the Fermi level.", "The resistivity times λ is 40.9 × 10⁻¹⁶ Ω m² in the ab plane and 18.0 along c, with a harmonic mean of 28.7."]}, "run_times": {"this_property": ["r²SCAN single point with band energies, 7 runs (20 atoms, 162 k-points): from 11 s (bands at 45 k-points) to 47 s (bands at 560 k-points) on 16 vCPUs (AMD EPYC), summing to 3.0 min.", "BoltzTraP2, band interpolation and Boltzmann transport, 4 runs (20 atoms): from 4 s (11 bands, 45 irreducible k-points) to 6 s (14 bands, 560 irreducible k-points) on 4 vCPUs (AMD EPYC), summing to 19 s.", "Together these used 49 vCPU-minutes."]}}